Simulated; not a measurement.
{"formula": "Ca3Pt9SiB2", "space_group": "P-3m1", "property": "Bader charges", "method": {"name": "r²SCAN, with Bader's analysis of the density", "program": "our DFT code", "known_error": "In our tests on over 100 crystals, our DFT code's and VASP's mean charges of an element differed by 0.01 e in the median, and by about 0.3 e at most, in perchlorates, where our DFT code's match a calculation with all the electrons."}, "notes": ["Sites are numbered by element in the order of the structure's list, and are given only where an element's atoms differ by 0.05 e or more.", "A Bader charge is not an oxidation state: in a salt it's usually smaller, and in an alloy it also counts how the atoms share the space.", "Our own script averages the atoms' charges, and gives any maximum of the density on a bond between two like atoms of a non-metal or metalloid to those atoms.", "Electrons between the atoms, as in an electride, count as an atom's unless the density has a maximum there.", "The values leave out spin–orbit coupling."], "structure": {"cell": {"a": 5.721, "c": 8.889}, "sites": [["Ca", "1a", 0, 0, 0], ["Ca", "2d", "1/3", "2/3", 0.3961], ["Pt", "3e", 0.5, 0, 0], ["Pt", "6i", 0.1613, 0.8387, 0.709], ["Si", "1b", 0, 0, 0.5], ["B", "2d", "1/3", "2/3", 0.8464]], "relaxed_in": "r²SCAN", "starting_structure": "a calculated one from the Alexandria database"}, "values": {"mean_charges_e": {"Ca": 1.44, "Pt": -0.66, "Si": 1.11, "B": 0.25}, "charges_of_unlike_sites_e": {"Ca1": 1.38, "Ca2": 1.47, "Pt1": -0.42, "Pt2": -0.78}, "mean_basin_volumes_Å3": {"Ca": 12.2, "Pt": 21.5, "Si": 10.6, "B": 5.7}}, "ground_state": {"method": "r²SCAN", "program": "our DFT code", "energy_above_hull_meV_per_atom": 96, "magnetic_order": "none"}, "run_times": {"this_property": ["Our DFT code, r²SCAN single point with Bader charges (15 atoms, 450 k-points): 17 s on 16 vCPUs (AMD EPYC)."]}}